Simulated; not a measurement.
{"material": "YRh on SiGe(110)", "family": "metallic compounds on silicon and germanium", "design": {"semiconductor": "SiGe", "face": "(110)", "contact": "YRh"}, "name": "YRh on SiGe(110)", "semiconductor": "SiGe", "semiconductor_face": "(110)", "contact": "YRh", "contact_structure": "relaxed from COD 2310893", "contact_space_group": "Pm-3m", "spin": "none, so any magnetic order is left out", "terminating_element": null, "segregated_element": null, "method": "Periodic cells of alternating semiconductor and contact, each with two interfaces and its own orientation of the contact, which takes the strain. The learned potential PET-MAD chose each cell's endings and arrangement. Our DFT code then relaxed all but the semiconductor's middle in r²SCAN (PAW, 480 eV). A barrier joins r²SCAN's Fermi level to the bulk's HSE06 band edges through the electrostatic potential in that middle, with spin–orbit coupling in the valence edge. It and the interface energy are means of the cell's two interfaces. The interface energy is against the bulk semiconductor and the strained contact, whose strain energy is the learned potential's, at the chemical potentials given, which are in the middle of any range that is left free, and against the pure element for any added atoms. That with no reservoir has each cell at the potentials that favour it least, of those that the two crystals allow. A relaxation has settled once its forces are under 0.12 eV/Å and the next step promises under 0.03 eV, or once they are under 0.35 eV/Å and two steps have gained under 0.03 eV.", "check_against_measurements": {"summary": "This method failed its comparison with measurements on such contacts. Against published barriers of 12 compound contacts on Si and Ge, half of them sputtered nitrides and most with one reading, it was 0.30 eV off (root mean square). The difference between two contacts was 0.36 eV off, which is worse than the 0.26 eV of predicting none, and had the right sign in only 7 of 18 pairs that differ by 0.2 eV or more. Three of the nitrides, including the worst miss, had an amorphous layer at the interface, which the calculation lacks, but it fails without them too. SiGe and interface energies are unchecked. So these values are this method's, and aren't known to be a real contact's.", "properties": {}}, "notes": ["every interface is clean and at 0 K; the search lets the outer 3 to 4 Å of each crystal mix, which for a reactive metal can take up most or all of the contact, as that may be only 11 Å thick", "the search is short and can miss the lowest arrangement, and the barriers have no image lowering or band bending", "the k-mesh is shifted to leave out the zone's centre, so states at a band's very edge aren't sampled; a negative barrier means that the Fermi level lies in the band, and its size is rough", "VASP supplied the band edges' small steps from the k-mesh to the true extrema, and the spin–orbit shift", "SiGe is an ordered crystal, which stands for the alloy with equal parts"], "caution": "Some of these results are doubtful; see the notes after them.", "electron_barrier_eV": 0.61, "hole_barrier_eV": 0.43, "hse06_band_gap_eV": 1.03, "interface_energy_J_per_m2": -0.15, "interface_energy_with_no_reservoir_J_per_m2": 0.14, "values_are": "means over the cells", "cells_without_a_result": 0, "barrier_standard_error_eV": 0.08, "barrier_standard_error_is": "from the 0.14 eV by which such a contact's cells usually scatter", "chemical_potentials_against_the_elements_eV": {"Si": 0.01, "Ge": 0.01, "Y": -0.89, "Rh": -0.89}, "cells": [{"contact_face": "(110)", "contact_strains_percent": [-6.3, -6.3], "area_angstrom2": 43.5, "formula": "Ge25Rh20Si24Y18", "electron_barrier_eV": 0.65, "hole_barrier_eV": 0.38, "interface_energy_J_per_m2": -0.8, "depth_of_the_deepest_atom_whose_bonding_differs_from_the_bulks_angstrom": 3.9, "k_mesh": [6, 4, 1], "largest_force_eV_per_angstrom": 0.096, "relaxation_settled": true, "thickest_mixed_layer_angstrom": 4.0, "contact_atoms": 38, "contact_atoms_over_3.6_angstrom_from_the_semiconductors": 16, "structure_from_the_learned_potential": {"lattice_angstrom": [[0.0, 5.545, 0.0], [-7.841, 0.0, 0.0], [-3.171, -2.602, 39.371]], "species": ["Rh", "Rh", "Y", "Rh", "Y", "Y", "Rh", "Rh", "Y", "Y", "Ge", "Ge", "Si", "Y", "Ge", "Rh", "Rh", "Si", "Si", "Si", "Si", "Ge", "Ge", "Si", "Si", "Ge", "Ge", "Si", "Si", "Ge", "Ge", "Si", "Si", "Ge", "Ge", "Si", "Si", "Ge", "Ge", "Si", "Si", "Ge", "Ge", "Si", "Si", "Ge", "Ge", "Si", "Si", "Ge", "Ge", "Ge", "Si", "Ge", "Si", "Ge", "Ge", "Si", "Y", "Y", "Si", "Rh", "Ge", "Rh", "Y", "Rh", "Ge", "Rh", "Si", "Y", "Y", "Rh", "Rh", "Y", "Rh", "Rh", "Rh", "Rh", "Y", "Y", "Y", "Rh", "Rh", "Rh", "Y", "Y", "Y"], "cartesian_positions_angstrom": [[-1.645, 5.034, -15.814], [-4.262, 3.277, -15.737], [-6.926, 4.215, -15.669], [-6.887, 1.462, -15.569], [-1.695, 2.249, -15.464], [-4.32, 0.467, -15.345], [-2.603, 5.025, -13.336], [-0.348, 3.364, -13.244], [-5.032, 3.107, -13.01], [0.272, 0.56, -12.736], [-2.418, 1.798, -12.468], [-4.638, 0.32, -12.062], [-7.227, 3.38, -11.132], [-2.277, 4.127, -10.704], [-1.742, 1.347, -9.81], [-5.94, 1.606, -10.154], [-5.222, 4.347, -10.145], [0.337, 5.452, -9.698], [-4.005, 0.644, -9.3], [-1.917, 2.769, -7.833], [-5.915, 2.67, -8.061], [-3.957, 4.1, -7.845], [0.039, 4.154, -7.704], [-3.942, -0.014, -5.911], [0.027, 0.044, -5.829], [-5.862, 1.427, -5.935], [-1.972, 1.367, -5.873], [-1.96, 2.772, -3.921], [-5.881, 2.772, -3.921], [-3.921, 4.158, -3.921], [0.0, 4.158, -3.921], [0.0, 0.0, -1.96], [-3.921, 0.0, -1.96], [-1.96, 1.386, -1.96], [-5.881, 1.386, -1.96], [-5.881, 2.772, 0.0], [-1.96, 2.772, 0.0], [0.0, 4.158, 0.0], [-3.921, 4.158, 0.0], [-3.921, 0.0, 1.96], [0.0, 0.0, 1.96], [-5.881, 1.386, 1.96], [-1.96, 1.386, 1.96], [-1.96, 2.772, 3.921], [-5.881, 2.772, 3.921], [-3.921, 4.158, 3.921], [0.0, 4.158, 3.921], [0.006, 0.019, 5.858], [-3.935, -0.008, 5.908], [-1.967, 1.37, 5.86], [-5.878, 1.408, 5.921], [-7.861, 4.315, 7.858], [-1.884, 2.807, 7.773], [-3.89, 4.184, 7.9], [-5.979, 2.801, 7.912], [-6.736, 1.539, 9.921], [-1.506, 1.276, 9.61], [-3.523, 5.441, 10.048], [0.01, 4.394, 10.792], [-4.143, 2.746, 10.473], [1.476, 2.126, 12.432], [-5.374, 5.72, 11.543], [-1.73, 2.177, 12.033], [-0.216, 3.319, 13.653], [-2.852, 4.886, 12.982], [-0.094, 0.503, 13.255], [-5.724, 4.331, 13.605], [-4.025, 2.181, 13.347], [-1.896, 1.714, 14.431], [-6.109, 1.535, 15.468], [-0.826, 5.145, 16.088], [-3.436, 0.656, 16.037], [-6.135, 4.306, 16.104], [-3.566, 3.445, 16.08], [-0.833, 2.421, 16.389], [-7.446, 0.628, 18.593], [-4.832, 2.512, 18.509], [-2.219, 4.324, 18.612], [-7.395, 3.384, 18.73], [-4.864, 5.327, 18.572], [-2.223, 1.538, 18.706], [-6.151, 4.323, 21.293], [-3.542, 0.656, 21.24], [-0.917, 2.497, 21.267], [-6.146, 1.544, 21.197], [-3.554, 3.453, 21.138], [-0.917, 5.237, 21.232]]}, "structure_relaxed_in_r2scan": {"lattice_angstrom": [[0.0, 5.545, 0.0], [-7.841, 0.0, 0.0], [-3.099, -2.452, 39.524]], "species": ["Rh", "Rh", "Y", "Rh", "Y", "Y", "Rh", "Rh", "Y", "Y", "Ge", "Ge", "Si", "Y", "Ge", "Rh", "Rh", "Si", "Si", "Si", "Si", "Ge", "Ge", "Si", "Si", "Ge", "Ge", "Si", "Si", "Ge", "Ge", "Si", "Si", "Ge", "Ge", "Si", "Si", "Ge", "Ge", "Si", "Si", "Ge", "Ge", "Si", "Si", "Ge", "Ge", "Si", "Si", "Ge", "Ge", "Ge", "Si", "Ge", "Si", "Ge", "Ge", "Si", "Y", "Y", "Si", "Rh", "Ge", "Rh", "Y", "Rh", "Ge", "Rh", "Si", "Y", "Y", "Rh", "Rh", "Y", "Rh", "Rh", "Rh", "Rh", "Y", "Y", "Y", "Rh", "Rh", "Rh", "Y", "Y", "Y"], "cartesian_positions_angstrom": [[-1.708, 4.922, -15.797], [-4.37, 3.125, -15.788], [-6.976, 4.102, -15.66], [-6.948, 1.342, -15.63], [-1.767, 2.148, -15.387], [-4.354, 0.341, -15.419], [-2.573, 5.239, -13.312], [-0.478, 3.42, -13.24], [-4.866, 3.114, -12.999], [0.36, 0.597, -12.702], [-2.323, 1.854, -12.245], [-4.568, 0.347, -11.994], [-7.197, 3.399, -11.219], [-2.235, 4.194, -10.659], [-1.746, 1.353, -9.724], [-5.941, 1.648, -10.192], [-5.281, 4.372, -10.158], [0.33, 5.508, -9.715], [-4.018, 0.66, -9.289], [-1.906, 2.817, -7.801], [-5.895, 2.634, -8.058], [-3.968, 4.14, -7.872], [0.079, 4.165, -7.752], [-3.942, -0.004, -5.897], [0.024, 0.028, -5.843], [-5.868, 1.426, -5.933], [-1.967, 1.371, -5.871], [-1.96, 2.772, -3.921], [-5.881, 2.772, -3.921], [-3.921, 4.158, -3.921], [0.0, 4.158, -3.921], [0.0, 0.0, -1.96], [-3.921, 0.0, -1.96], [-1.96, 1.386, -1.96], [-5.881, 1.386, -1.96], [-5.881, 2.772, 0.0], [-1.96, 2.772, 0.0], [0.0, 4.158, 0.0], [-3.921, 4.158, 0.0], [-3.921, 0.0, 1.96], [0.0, 0.0, 1.96], [-5.881, 1.386, 1.96], [-1.96, 1.386, 1.96], [-1.96, 2.772, 3.921], [-5.881, 2.772, 3.921], [-3.921, 4.158, 3.921], [0.0, 4.158, 3.921], [0.007, 0.007, 5.869], [-3.922, -0.003, 5.877], [-1.961, 1.377, 5.867], [-5.869, 1.387, 5.891], [-7.83, 4.299, 7.872], [-1.882, 2.811, 7.79], [-3.903, 4.201, 7.871], [-5.976, 2.779, 7.856], [-6.667, 1.429, 9.852], [-1.549, 1.205, 9.595], [-3.614, 5.476, 9.994], [-0.057, 4.41, 10.768], [-4.142, 2.761, 10.401], [1.463, 2.19, 12.31], [-5.38, 5.697, 11.606], [-1.765, 2.131, 11.994], [-0.25, 3.319, 13.524], [-2.905, 4.901, 12.989], [-0.075, 0.513, 13.198], [-5.786, 4.36, 13.723], [-4.043, 2.213, 13.316], [-1.876, 1.734, 14.414], [-6.16, 1.612, 15.284], [-0.784, 5.132, 16.075], [-3.441, 0.666, 15.98], [-6.071, 4.378, 16.251], [-3.574, 3.44, 16.12], [-0.833, 2.39, 16.401], [-7.446, 0.619, 18.689], [-4.796, 2.576, 18.657], [-2.206, 4.33, 18.687], [-7.383, 3.375, 18.749], [-4.851, 5.389, 18.606], [-2.209, 1.546, 18.745], [-6.132, 4.34, 21.354], [-3.526, 0.691, 21.319], [-0.914, 2.482, 21.319], [-6.131, 1.56, 21.331], [-3.55, 3.492, 21.272], [-0.903, 5.231, 21.329]]}}, {"contact_face": "(110)", "contact_strains_percent": [-0.6, -0.6], "area_angstrom2": 65.2, "formula": "Ge39Rh25Si38Y26", "electron_barrier_eV": 0.65, "hole_barrier_eV": 0.38, "interface_energy_J_per_m2": 0.33, "rough_electron_barriers_at_the_semiconductors_upper_and_lower_faces_from_the_field_in_its_middle_eV": [0.55, 0.75], "k_mesh": [4, 4, 1], "largest_force_eV_per_angstrom": 0.115, "relaxation_settled": true, "thickest_mixed_layer_angstrom": 2.7, "contact_atoms": 51, "contact_atoms_over_3.6_angstrom_from_the_semiconductors": 26, "structure_from_the_learned_potential": {"lattice_angstrom": [[3.921, 5.545, 0.0], [-7.841, 5.545, 0.0], [1.659, -2.032, 40.733]], "species": ["Rh", "Rh", "Rh", "Y", "Y", "Y", "Rh", "Y", "Y", "Si", "Rh", "Y", "Ge", "Y", "Rh", "Rh", "Rh", "Si", "Y", "Ge", "Rh", "Ge", "Si", "Si", "Ge", "Si", "Ge", "Ge", "Ge", "Ge", "Si", "Ge", "Si", "Si", "Si", "Si", "Si", "Ge", "Ge", "Ge", "Si", "Si", "Si", "Ge", "Ge", "Ge", "Si", "Si", "Si", "Ge", "Ge", "Ge", "Si", "Si", "Si", "Ge", "Ge", "Ge", "Si", "Si", "Si", "Ge", "Ge", "Ge", "Si", "Si", "Si", "Ge", "Ge", "Ge", "Si", "Si", "Si", "Ge", "Ge", "Ge", "Ge", "Si", "Ge", "Ge", "Si", "Si", "Si", "Ge", "Ge", "Ge", "Si", "Si", "Y", "Ge", "Y", "Si", "Si", "Ge", "Si", "Ge", "Rh", "Rh", "Y", "Y", "Y", "Y", "Rh", "Rh", "Y", "Y", "Rh", "Rh", "Rh", "Rh", "Y", "Y", "Y", "Y", "Y", "Y", "Rh", "Rh", "Rh", "Rh", "Y", "Y", "Y", "Y", "Rh", "Rh", "Rh", "Rh"], "cartesian_positions_angstrom": [[1.506, 3.412, -16.762], [-0.598, 0.518, -16.367], [-2.522, 6.068, -16.104], [-3.347, 8.956, -16.248], [-1.43, 3.288, -16.297], [0.406, 6.164, -16.24], [-4.444, 3.348, -16.081], [-5.489, 6.28, -16.066], [1.881, 3.923, -14.223], [0.048, 0.551, -14.083], [-2.027, 1.846, -13.934], [-1.728, 7.276, -13.604], [-1.027, 4.489, -13.744], [-3.921, 4.693, -13.367], [-5.721, 6.852, -13.23], [-3.409, 10.08, -12.264], [0.658, 5.255, -12.077], [0.69, 7.61, -11.919], [-0.27, 2.33, -11.741], [-5.351, 8.82, -11.55], [-3.584, 7.11, -11.418], [-1.476, 8.898, -11.162], [-3.878, 10.976, -10.117], [-4.188, 5.291, -10.099], [1.813, 6.781, -9.771], [-0.08, 5.321, -9.872], [-5.883, 7.003, -9.749], [-1.874, 6.896, -9.682], [-3.899, 9.768, -7.94], [-3.9, 4.189, -7.911], [-2.003, 2.719, -7.852], [-0.023, 4.065, -7.835], [-5.835, 8.34, -7.793], [-1.959, 8.342, -7.79], [-3.904, 5.535, -5.908], [-7.832, 5.551, -5.919], [-0.018, 5.521, -5.9], [-1.96, 6.936, -5.858], [-5.855, 6.929, -5.866], [1.943, 6.911, -5.878], [-1.96, 8.317, -3.921], [-5.881, 8.317, -3.921], [-1.96, 2.772, -3.921], [-3.921, 4.158, -3.921], [-3.921, 9.703, -3.921], [0.0, 4.158, -3.921], [-3.921, 5.545, -1.96], [0.0, 0.0, -1.96], [0.0, 5.545, -1.96], [-1.96, 6.931, -1.96], [-5.881, 6.931, -1.96], [1.96, 6.931, -1.96], [-1.96, 8.317, 0.0], [-5.881, 8.317, 0.0], [-1.96, 2.772, 0.0], [-3.921, 4.158, 0.0], [-3.921, 9.703, 0.0], [0.0, 4.158, 0.0], [-3.921, 5.545, 1.96], [-7.841, 5.545, 1.96], [0.0, 5.545, 1.96], [-1.96, 6.931, 1.96], [-5.881, 6.931, 1.96], [1.96, 6.931, 1.96], [-1.96, 8.317, 3.921], [1.96, 2.772, 3.921], [-1.96, 2.772, 3.921], [-3.921, 4.158, 3.921], [-3.921, 9.703, 3.921], [0.0, 4.158, 3.921], [-3.918, 5.562, 5.87], [-7.857, 5.519, 5.908], [0.001, 5.544, 5.898], [-1.953, 6.946, 5.901], [-5.902, 6.915, 5.861], [1.966, 6.922, 5.878], [-3.877, 4.146, 7.801], [-1.962, 8.369, 7.852], [-3.972, 9.654, 7.876], [-0.005, 4.148, 7.869], [-1.944, 2.736, 7.856], [-5.909, 8.235, 7.853], [-3.82, 5.466, 9.796], [-5.887, 6.804, 9.777], [-1.952, 7.064, 9.844], [1.907, 6.902, 9.839], [-0.06, 5.596, 9.875], [-3.975, 10.997, 9.893], [-0.038, 2.94, 11.156], [-3.413, 4.148, 11.817], [-4.199, 7.579, 11.979], [-1.312, 8.006, 12.189], [-4.237, 10.536, 12.252], [-0.167, 5.694, 12.529], [1.978, 6.858, 12.753], [-5.736, 5.46, 12.98], [-1.37, 3.618, 13.354], [-2.948, 9.046, 13.85], [1.802, 4.15, 14.514], [-3.995, 3.871, 14.739], [-1.886, 6.491, 14.754], [0.152, 1.253, 14.751], [-4.805, 6.886, 14.798], [1.101, 6.882, 14.968], [-3.75, 8.37, 16.983], [-1.785, 2.763, 17.158], [1.17, 2.72, 17.136], [3.029, 5.534, 17.136], [-0.814, 8.202, 17.195], [-2.855, 5.492, 17.212], [-5.709, 5.54, 17.189], [0.155, 5.475, 17.263], [-3.734, 4.09, 19.616], [0.12, 1.367, 19.597], [-1.808, 6.891, 19.597], [2.12, 4.112, 19.572], [-4.742, 6.899, 19.504], [-0.834, 4.11, 19.657], [-2.785, 9.663, 19.476], [1.132, 6.889, 19.65], [-1.823, 2.742, 22.162], [-5.71, 5.473, 21.9], [0.16, 5.495, 22.077], [-3.733, 8.301, 21.891], [-2.746, 5.486, 22.079], [1.128, 2.735, 22.005], [-0.811, 8.275, 22.123], [3.088, 5.483, 22.017]]}, "structure_relaxed_in_r2scan": {"lattice_angstrom": [[3.921, 5.545, 0.0], [-7.841, 5.545, 0.0], [1.68, -2.061, 40.733]], "species": ["Rh", "Rh", "Rh", "Y", "Y", "Y", "Rh", "Y", "Y", "Si", "Rh", "Y", "Ge", "Y", "Rh", "Rh", "Rh", "Si", "Y", "Ge", "Rh", "Ge", "Si", "Si", "Ge", "Si", "Ge", "Ge", "Ge", "Ge", "Si", "Ge", "Si", "Si", "Si", "Si", "Si", "Ge", "Ge", "Ge", "Si", "Si", "Si", "Ge", "Ge", "Ge", "Si", "Si", "Si", "Ge", "Ge", "Ge", "Si", "Si", "Si", "Ge", "Ge", "Ge", "Si", "Si", "Si", "Ge", "Ge", "Ge", "Si", "Si", "Si", "Ge", "Ge", "Ge", "Si", "Si", "Si", "Ge", "Ge", "Ge", "Ge", "Si", "Ge", "Ge", "Si", "Si", "Si", "Ge", "Ge", "Ge", "Si", "Si", "Y", "Ge", "Y", "Si", "Si", "Ge", "Si", "Ge", "Rh", "Rh", "Y", "Y", "Y", "Y", "Rh", "Rh", "Y", "Y", "Rh", "Rh", "Rh", "Rh", "Y", "Y", "Y", "Y", "Y", "Y", "Rh", "Rh", "Rh", "Rh", "Y", "Y", "Y", "Y", "Rh", "Rh", "Rh", "Rh"], "cartesian_positions_angstrom": [[1.474, 3.438, -16.759], [-0.596, 0.582, -16.344], [-2.546, 6.132, -16.19], [-3.365, 8.999, -16.244], [-1.463, 3.355, -16.246], [0.392, 6.202, -16.226], [-4.479, 3.372, -16.101], [-5.486, 6.302, -16.083], [1.831, 3.909, -14.257], [0.063, 0.524, -14.064], [-2.019, 1.851, -13.897], [-1.787, 7.211, -13.623], [-1.036, 4.464, -13.585], [-3.938, 4.641, -13.415], [-5.685, 6.832, -13.29], [-3.464, 10.088, -12.232], [0.738, 5.192, -12.03], [0.644, 7.533, -11.916], [-0.272, 2.28, -11.704], [-5.364, 8.75, -11.592], [-3.554, 7.109, -11.394], [-1.48, 8.872, -11.191], [-3.845, 10.983, -10.091], [-4.17, 5.257, -10.135], [1.831, 6.784, -9.717], [-0.055, 5.316, -9.849], [-5.846, 6.984, -9.753], [-1.848, 6.879, -9.671], [-3.902, 9.764, -7.932], [-3.916, 4.202, -7.912], [-2.009, 2.746, -7.818], [-0.005, 4.058, -7.826], [-5.83, 8.319, -7.785], [-1.956, 8.337, -7.786], [-3.9, 5.542, -5.898], [-7.831, 5.556, -5.915], [-0.015, 5.519, -5.898], [-1.954, 6.936, -5.852], [-5.851, 6.925, -5.853], [1.941, 6.909, -5.872], [-1.96, 8.317, -3.921], [-5.881, 8.317, -3.921], [-1.96, 2.772, -3.921], [-3.921, 4.158, -3.921], [-3.921, 9.703, -3.921], [0.0, 4.158, -3.921], [-3.921, 5.545, -1.96], [0.0, 0.0, -1.96], [0.0, 5.545, -1.96], [-1.96, 6.931, -1.96], [-5.881, 6.931, -1.96], [1.96, 6.931, -1.96], [-1.96, 8.317, 0.0], [-5.881, 8.317, 0.0], [-1.96, 2.772, 0.0], [-3.921, 4.158, 0.0], [-3.921, 9.703, 0.0], [0.0, 4.158, 0.0], [-3.921, 5.545, 1.96], [-7.841, 5.545, 1.96], [0.0, 5.545, 1.96], [-1.96, 6.931, 1.96], [-5.881, 6.931, 1.96], [1.96, 6.931, 1.96], [-1.96, 8.317, 3.921], [1.96, 2.772, 3.921], [-1.96, 2.772, 3.921], [-3.921, 4.158, 3.921], [-3.921, 9.703, 3.921], [0.0, 4.158, 3.921], [-3.919, 5.57, 5.864], [-7.853, 5.526, 5.902], [-0.004, 5.544, 5.89], [-1.955, 6.951, 5.898], [-5.901, 6.924, 5.854], [1.966, 6.92, 5.869], [-3.885, 4.157, 7.79], [-1.97, 8.378, 7.844], [-3.97, 9.681, 7.876], [-0.012, 4.151, 7.856], [-1.958, 2.744, 7.83], [-5.9, 8.254, 7.826], [-3.837, 5.466, 9.785], [-5.894, 6.82, 9.746], [-1.957, 7.072, 9.837], [1.875, 6.924, 9.818], [-0.073, 5.601, 9.857], [-3.993, 11.016, 9.896], [-0.027, 2.933, 11.086], [-3.473, 4.183, 11.85], [-4.219, 7.54, 11.955], [-1.308, 7.98, 12.163], [-4.21, 10.534, 12.26], [-0.124, 5.687, 12.526], [2.019, 6.849, 12.784], [-5.717, 5.435, 12.968], [-1.346, 3.621, 13.328], [-2.911, 9.011, 13.791], [1.817, 4.121, 14.533], [-3.987, 3.864, 14.758], [-1.863, 6.481, 14.75], [0.16, 1.223, 14.762], [-4.811, 6.879, 14.796], [1.07, 6.868, 14.973], [-3.733, 8.373, 16.99], [-1.771, 2.754, 17.166], [1.165, 2.727, 17.148], [3.069, 5.525, 17.18], [-0.816, 8.212, 17.216], [-2.828, 5.469, 17.2], [-5.703, 5.546, 17.188], [0.171, 5.468, 17.271], [-3.73, 4.085, 19.611], [0.126, 1.37, 19.616], [-1.815, 6.886, 19.59], [2.132, 4.109, 19.585], [-4.735, 6.898, 19.516], [-0.824, 4.112, 19.673], [-2.772, 9.661, 19.5], [1.138, 6.887, 19.667], [-1.835, 2.743, 22.161], [-5.722, 5.479, 21.92], [0.158, 5.496, 22.075], [-3.745, 8.301, 21.911], [-2.754, 5.502, 22.059], [1.113, 2.745, 22.02], [-0.828, 8.282, 22.08], [3.094, 5.498, 22.047]]}}, {"contact_face": "(100)", "contact_strains_percent": [-0.6, -6.3], "area_angstrom2": 65.2, "formula": "Ge38Rh30Si39Y26", "electron_barrier_eV": 0.51, "hole_barrier_eV": 0.52, "interface_energy_J_per_m2": 0.0, "rough_electron_barriers_at_the_semiconductors_upper_and_lower_faces_from_the_field_in_its_middle_eV": [0.41, 0.62], "depth_of_the_deepest_atom_whose_bonding_differs_from_the_bulks_angstrom": 4.0, "k_mesh": [4, 4, 1], "largest_force_eV_per_angstrom": 0.104, "relaxation_settled": true, "thickest_mixed_layer_angstrom": 3.0, "contact_atoms": 56, "contact_atoms_over_3.6_angstrom_from_the_semiconductors": 31, "structure_from_the_learned_potential": {"lattice_angstrom": [[3.921, 5.545, 0.0], [-7.841, 5.545, 0.0], [3.325, 0.002, 40.625]], "species": ["Y", "Y", "Y", "Y", "Y", "Y", "Rh", "Rh", "Rh", "Rh", "Rh", "Rh", "Si", "Si", "Si", "Ge", "Ge", "Y", "Si", "Ge", "Si", "Ge", "Si", "Ge", "Ge", "Si", "Si", "Ge", "Si", "Ge", "Si", "Si", "Si", "Ge", "Ge", "Ge", "Si", "Si", "Si", "Ge", "Ge", "Ge", "Si", "Si", "Si", "Ge", "Ge", "Ge", "Si", "Si", "Si", "Ge", "Ge", "Ge", "Si", "Si", "Si", "Ge", "Ge", "Ge", "Si", "Si", "Si", "Ge", "Ge", "Ge", "Si", "Si", "Si", "Ge", "Ge", "Ge", "Si", "Ge", "Ge", "Si", "Ge", "Si", "Ge", "Si", "Si", "Y", "Ge", "Si", "Ge", "Si", "Rh", "Rh", "Rh", "Si", "Rh", "Rh", "Rh", "Ge", "Si", "Ge", "Ge", "Y", "Y", "Y", "Y", "Y", "Y", "Rh", "Rh", "Rh", "Rh", "Rh", "Rh", "Y", "Y", "Y", "Y", "Y", "Y", "Rh", "Rh", "Rh", "Rh", "Rh", "Rh", "Y", "Y", "Y", "Y", "Y", "Y", "Rh", "Rh", "Rh", "Rh", "Rh", "Rh"], "cartesian_positions_angstrom": [[-5.825, 6.987, -15.149], [1.292, 6.091, -15.08], [-1.346, 7.832, -15.014], [-3.874, 9.732, -15.008], [-3.263, 5.066, -14.984], [-0.6, 3.33, -14.932], [-0.24, 0.869, -13.249], [1.858, 4.011, -13.008], [-3.403, 2.769, -12.98], [-3.71, 7.274, -12.986], [-5.512, 4.916, -12.976], [-0.79, 5.759, -12.673], [-5.995, 7.229, -12.253], [1.485, 6.307, -12.184], [-1.641, 8.103, -12.029], [-3.148, 4.993, -11.994], [-3.775, 9.791, -11.909], [-0.591, 3.098, -11.413], [-0.174, 5.624, -9.989], [-5.926, 6.825, -9.815], [-3.791, 5.699, -9.795], [-1.921, 7.229, -9.736], [-3.893, 10.87, -9.719], [1.949, 6.658, -9.699], [-0.036, 4.155, -7.974], [-1.967, 2.739, -7.889], [1.923, 2.744, -7.89], [-3.848, 4.234, -7.864], [-1.891, 8.427, -7.73], [-3.929, 9.621, -7.733], [-3.891, 5.574, -5.877], [-7.863, 5.551, -5.86], [-0.002, 5.503, -5.935], [-1.916, 6.934, -5.864], [-5.896, 6.928, -5.897], [1.942, 6.926, -5.893], [-1.96, 8.317, -3.921], [-5.881, 8.317, -3.921], [-1.96, 2.772, -3.921], [-3.921, 4.158, -3.921], [-3.921, 9.703, -3.921], [0.0, 4.158, -3.921], [-3.921, 5.545, -1.96], [0.0, 0.0, -1.96], [0.0, 5.545, -1.96], [-1.96, 6.931, -1.96], [-5.881, 6.931, -1.96], [1.96, 6.931, -1.96], [-1.96, 8.317, 0.0], [-5.881, 8.317, 0.0], [-1.96, 2.772, 0.0], [-3.921, 4.158, 0.0], [-3.921, 9.703, 0.0], [0.0, 4.158, 0.0], [-3.921, 5.545, 1.96], [-7.841, 5.545, 1.96], [0.0, 5.545, 1.96], [-1.96, 6.931, 1.96], [-5.881, 6.931, 1.96], [1.96, 6.931, 1.96], [-1.96, 8.317, 3.921], [1.96, 2.772, 3.921], [-1.96, 2.772, 3.921], [-3.921, 4.158, 3.921], [-3.921, 9.703, 3.921], [0.0, 4.158, 3.921], [-3.921, 5.541, 5.91], [-7.855, 5.487, 5.919], [0.004, 5.584, 5.841], [-1.956, 6.936, 5.918], [-5.915, 6.879, 5.864], [1.979, 6.925, 5.845], [-1.888, 2.853, 7.742], [-3.926, 9.519, 7.803], [0.099, 4.308, 7.824], [-5.962, 8.253, 7.811], [-4.018, 4.257, 7.949], [-1.928, 8.247, 7.953], [-1.367, 1.389, 9.622], [0.372, 5.948, 9.859], [-4.274, 10.31, 10.01], [-1.887, 4.422, 10.138], [-6.033, 7.335, 10.068], [-4.742, 5.297, 10.264], [-1.592, 7.46, 10.256], [0.594, 4.411, 11.7], [-6.743, 5.143, 11.797], [-5.141, 8.92, 11.757], [-3.297, 6.404, 11.852], [-2.455, 2.112, 11.855], [-4.274, 3.588, 11.776], [-0.066, 2.163, 11.762], [-0.411, 6.363, 12.558], [-2.585, 8.533, 12.786], [-5.437, 6.791, 12.854], [2.754, 5.603, 12.948], [-2.244, 4.604, 13.139], [-4.715, 4.36, 14.792], [-2.182, 2.207, 14.918], [0.137, 4.804, 14.912], [-4.867, 8.815, 14.979], [-7.173, 6.288, 15.102], [-2.35, 6.848, 15.109], [-2.24, 4.553, 16.674], [0.411, 2.814, 16.784], [-4.787, 6.518, 16.755], [-0.251, 7.424, 16.777], [2.331, 5.548, 16.778], [-2.821, 9.318, 16.782], [-1.917, 2.323, 18.514], [-7.103, 6.069, 18.575], [-4.493, 4.212, 18.496], [0.058, 5.079, 18.509], [-5.112, 8.825, 18.548], [-2.518, 6.946, 18.553], [-2.217, 4.64, 20.309], [0.405, 2.809, 20.29], [-4.814, 6.508, 20.313], [-0.25, 7.423, 20.29], [2.362, 5.572, 20.302], [-2.849, 9.284, 20.305], [-1.885, 2.332, 22.055], [-7.103, 6.059, 22.069], [-4.493, 4.203, 22.064], [0.073, 5.1, 22.054], [-5.14, 8.819, 22.097], [-2.532, 6.968, 22.035], [-2.2, 4.632, 23.833], [0.41, 2.829, 23.864], [-4.823, 6.524, 23.885], [-0.234, 7.411, 23.8], [2.34, 5.557, 23.831], [-2.871, 9.298, 23.844]]}, "structure_relaxed_in_r2scan": {"lattice_angstrom": [[3.921, 5.545, 0.0], [-7.841, 5.545, 0.0], [3.344, 0.041, 40.595]], "species": ["Y", "Y", "Y", "Y", "Y", "Y", "Rh", "Rh", "Rh", "Rh", "Rh", "Rh", "Si", "Si", "Si", "Ge", "Ge", "Y", "Si", "Ge", "Si", "Ge", "Si", "Ge", "Ge", "Si", "Si", "Ge", "Si", "Ge", "Si", "Si", "Si", "Ge", "Ge", "Ge", "Si", "Si", "Si", "Ge", "Ge", "Ge", "Si", "Si", "Si", "Ge", "Ge", "Ge", "Si", "Si", "Si", "Ge", "Ge", "Ge", "Si", "Si", "Si", "Ge", "Ge", "Ge", "Si", "Si", "Si", "Ge", "Ge", "Ge", "Si", "Si", "Si", "Ge", "Ge", "Ge", "Si", "Ge", "Ge", "Si", "Ge", "Si", "Ge", "Si", "Si", "Y", "Ge", "Si", "Ge", "Si", "Rh", "Rh", "Rh", "Si", "Rh", "Rh", "Rh", "Ge", "Si", "Ge", "Ge", "Y", "Y", "Y", "Y", "Y", "Y", "Rh", "Rh", "Rh", "Rh", "Rh", "Rh", "Y", "Y", "Y", "Y", "Y", "Y", "Rh", "Rh", "Rh", "Rh", "Rh", "Rh", "Y", "Y", "Y", "Y", "Y", "Y", "Rh", "Rh", "Rh", "Rh", "Rh", "Rh"], "cartesian_positions_angstrom": [[-5.812, 6.897, -15.135], [1.288, 6.052, -15.036], [-1.365, 7.77, -14.998], [-3.904, 9.661, -14.972], [-3.282, 5.003, -14.992], [-0.577, 3.268, -14.855], [-0.194, 0.79, -13.217], [1.87, 4.071, -12.902], [-3.428, 2.767, -12.955], [-3.711, 7.214, -12.898], [-5.458, 4.932, -12.883], [-0.728, 5.78, -12.516], [-5.993, 7.273, -12.272], [1.56, 6.394, -12.17], [-1.656, 8.11, -12.007], [-3.064, 4.956, -11.998], [-3.728, 9.768, -11.88], [-0.505, 3.037, -11.243], [-0.207, 5.657, -10.014], [-5.918, 6.824, -9.814], [-3.793, 5.671, -9.798], [-1.958, 7.247, -9.713], [-3.882, 10.872, -9.698], [1.928, 6.636, -9.68], [-0.052, 4.171, -7.977], [-1.977, 2.741, -7.88], [1.911, 2.751, -7.889], [-3.863, 4.235, -7.85], [-1.913, 8.438, -7.702], [-3.947, 9.637, -7.707], [-3.902, 5.576, -5.875], [-7.871, 5.558, -5.848], [-0.01, 5.512, -5.932], [-1.927, 6.934, -5.858], [-5.905, 6.934, -5.9], [1.938, 6.929, -5.89], [-1.96, 8.317, -3.921], [-5.881, 8.317, -3.921], [-1.96, 2.772, -3.921], [-3.921, 4.158, -3.921], [-3.921, 9.703, -3.921], [0.0, 4.158, -3.921], [-3.921, 5.545, -1.96], [0.0, 0.0, -1.96], [0.0, 5.545, -1.96], [-1.96, 6.931, -1.96], [-5.881, 6.931, -1.96], [1.96, 6.931, -1.96], [-1.96, 8.317, 0.0], [-5.881, 8.317, 0.0], [-1.96, 2.772, 0.0], [-3.921, 4.158, 0.0], [-3.921, 9.703, 0.0], [0.0, 4.158, 0.0], [-3.921, 5.545, 1.96], [-7.841, 5.545, 1.96], [0.0, 5.545, 1.96], [-1.96, 6.931, 1.96], [-5.881, 6.931, 1.96], [1.96, 6.931, 1.96], [-1.96, 8.317, 3.921], [1.96, 2.772, 3.921], [-1.96, 2.772, 3.921], [-3.921, 4.158, 3.921], [-3.921, 9.703, 3.921], [0.0, 4.158, 3.921], [-3.913, 5.544, 5.896], [-7.849, 5.496, 5.914], [-0.015, 5.607, 5.81], [-1.969, 6.96, 5.916], [-5.904, 6.888, 5.858], [1.977, 6.918, 5.832], [-1.904, 2.851, 7.716], [-3.928, 9.577, 7.837], [0.072, 4.304, 7.759], [-5.966, 8.29, 7.784], [-4.008, 4.296, 7.948], [-1.934, 8.291, 7.939], [-1.443, 1.407, 9.632], [0.317, 5.915, 9.724], [-4.317, 10.332, 10.067], [-1.95, 4.43, 10.104], [-6.078, 7.363, 10.022], [-4.796, 5.381, 10.328], [-1.602, 7.465, 10.237], [0.548, 4.438, 11.618], [-6.854, 5.137, 11.91], [-5.24, 8.894, 11.768], [-3.246, 6.372, 11.904], [-2.505, 2.182, 11.926], [-4.332, 3.614, 11.748], [-0.158, 2.202, 11.702], [-0.38, 6.365, 12.62], [-2.578, 8.526, 12.839], [-5.403, 6.713, 12.811], [2.619, 5.597, 12.996], [-2.175, 4.521, 13.119], [-4.649, 4.308, 14.842], [-2.115, 2.2, 15.03], [0.19, 4.804, 14.971], [-4.84, 8.736, 15.001], [-7.145, 6.211, 15.109], [-2.314, 6.8, 15.14], [-2.194, 4.547, 16.749], [0.42, 2.766, 16.766], [-4.763, 6.476, 16.756], [-0.223, 7.392, 16.787], [2.372, 5.506, 16.779], [-2.794, 9.294, 16.773], [-1.893, 2.295, 18.566], [-7.094, 6.036, 18.586], [-4.48, 4.189, 18.529], [0.095, 5.049, 18.545], [-5.094, 8.786, 18.567], [-2.494, 6.923, 18.58], [-2.196, 4.615, 20.313], [0.427, 2.777, 20.304], [-4.804, 6.484, 20.311], [-0.232, 7.396, 20.304], [2.387, 5.542, 20.316], [-2.837, 9.26, 20.309], [-1.864, 2.308, 22.071], [-7.091, 6.033, 22.084], [-4.487, 4.18, 22.076], [0.094, 5.074, 22.064], [-5.122, 8.79, 22.12], [-2.521, 6.94, 22.045], [-2.195, 4.598, 23.837], [0.438, 2.81, 23.88], [-4.809, 6.5, 23.91], [-0.218, 7.402, 23.793], [2.354, 5.532, 23.865], [-2.86, 9.27, 23.869]]}}], "notes_on_the_results": {"notes": ["in all of its cells the two crystals have mixed, so the interface isn't abrupt: the barrier there is that of the mixed layer found, and not of the contact's own crystal and face, and the interface energy includes the heat of that reaction, as far as this thin cell and short search let it go", "the search could add or remove atoms at the chemical potentials given, as if from a reservoir, and the interface energy includes what that gained; had the two crystals been their only source, with pure elements left over, the same cells would give 0.14 J/m², or less if those elements reacted in turn"]}, "run_times": ["structure search with the learned potential PET-MAD, 3 runs (87 to 133 atoms): 393 to 410 s each on 16 vCPUs (AMD EPYC, Intel Xeon).", "r²SCAN relaxation in our DFT code, 3 runs (87 to 133 atoms): 120 to 443 s each on 16 vCPUs (Intel Xeon).", "r²SCAN single point in our DFT code (87 atoms): 525 s on 16 vCPUs (Intel Xeon).", "r²SCAN single point in our DFT code, 2 runs (128 to 133 atoms): 214 to 245 s each on 16 vCPUs (AMD EPYC, Intel Xeon)."]}